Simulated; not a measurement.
{"formula": "Ti3GaN", "space_group": "Pm-3m", "property": "electric field gradients and quadrupole couplings", "method": {"name": "r²SCAN", "program": "dft", "known_error": "In our tests on 74 crystals, 83 quadrupole couplings of various elements lay typically 10% from the measured ones, and within 25% four times in five, though small ones can be far off."}, "notes": ["The gradients are for atoms at rest. Vzz is the tensor's principal value of largest size. A coupling is the size of eQVzz/h, for the isotope's tabulated quadrupole moment Q (Stone, IAEA, INDC(NDS)-0833, 2021)."], "caution": "The crystal's structure or ground state is in some doubt; see the notes after the results.", "values": {"sites": {"Ti": {"Vzz_1e21_V_per_m2": -9.61, "asymmetry": 0.0, "Vzz_axis": "along ⟨100⟩ (towards a neighbouring N)", "isotope": "49Ti", "quadrupole_coupling_size_MHz": 57.4, "highest_NQR_line_MHz": 12.3}, "Ga": {"Vzz_1e21_V_per_m2": 0.0}, "N": {"Vzz_1e21_V_per_m2": 0.0}}}, "structure": {"cell": {"a": 4.092}, "sites": [["Ti", "3c", 0, 0.5, 0.5], ["Ga", "1a", 0, 0, 0], ["N", "1b", 0.5, 0.5, 0.5]], "relaxed_in": "r²SCAN", "starting_structure": "a calculated one from the Open Quantum Materials Database"}, "ground_state": {"method": "r²SCAN", "program": "dft", "energy_above_hull_meV_per_atom": 111, "magnetic_order": "none"}, "notes_on_the_results": {"notes": ["Among the atoms of Ti, Vzz lies along 3 different directions.", "The remaining notes are on the crystal's structure and ground state.", "The crystal lies 111 meV per atom above another structure of this formula, one from OQMD in space group Cmcm."]}, "run_times": {"this_property": ["r²SCAN single point with electric field gradients, 2 runs (5 atoms): 9 s (2,916 k-points) and 12 s (5,488 k-points) on 4 vCPUs (AMD EPYC)."]}}